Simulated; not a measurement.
{"formula": "Ni3Cu2Si2", "space_group": "R-3m", "property": "band gap", "method": {"name": "HSE06, without phonons or spin–orbit coupling", "program": "dft", "known_error": "In our tests HSE06 closed several narrow gaps, of up to 0.3 eV, and an optical one of 0.75 eV. A zero can also be false where the real crystal has a lower symmetry."}, "structure": {"cell": {"a": 3.864, "c": 18.502}, "sites": [["Ni", "3a", 0, 0, 0], ["Ni", "6c", 0, 0, 0.2708], ["Cu", "6c", 0, 0, 0.1338], ["Si", "6c", 0, 0, 0.4012]], "relaxed_in": "r²SCAN", "starting_structure": "a calculated one from the Alexandria database"}, "values": {"band_gap_eV": 0.0}, "ground_state": {"method": "r²SCAN", "program": "dft", "energy_above_hull_meV_per_atom": 67, "band_gap_eV": 0.0, "magnetic_order": "none"}, "run_times": {"this_property": ["HSE06 single point with band energies (7 atoms, 196 k-points, bands at 5 k-points): 18 s on 16 vCPUs (AMD EPYC)."]}}